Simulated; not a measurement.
{"formula": "Co2TeSeBr2", "space_group": "Pmm2", "property": "electric field gradients and quadrupole couplings", "method": {"name": "r²SCAN+rVV10", "program": "dft", "known_error": "In our tests on 74 crystals, none a known magnet or with a U, 83 quadrupole couplings lay typically 10% from the measured ones, but small ones can be far off, and in four salts with nearly degenerate d orbitals Fe's Mössbauer splittings were mostly 1.6 to 3 times too large."}, "notes": ["The gradients are for atoms at rest. Vzz is the tensor's principal value of largest size. A coupling is the size of eQVzz/h, for the isotope's tabulated quadrupole moment Q (Stone, IAEA, INDC(NDS)-0833, 2021). A site's number counts its element's sites in the structure's order.", "Spin–orbit coupling is left out, which can move the gradients at and beside Te. In our tests it moved some heavy elements' by next to nothing, and Bi's in Bi₂Se₃ by over half.", "The gradients are those of the magnetic state, whose order, uneven filling of the orbitals or slight distortion can give a site a gradient or an asymmetry that the structure's symmetry forbids. Where it makes a site's atoms differ, the largest is given. An NQR line leaves out the hyperfine field of that order, which would split it.", "The remaining notes are on the crystal's structure and ground state.", "Without a U, r²SCAN+rVV10 can turn an insulating oxide or halide with moments into a metal.", "r²SCAN+rVV10 can give a metal moments that are too large, or that the real one lacks, and can choose the wrong order."], "caution": "Some of these results are doubtful; see the notes after them.", "values": {"sites": {"Co1": {"Vzz_1e21_V_per_m2": 1.57, "asymmetry": 0.84, "isotope": "59Co", "quadrupole_coupling_size_MHz": 16.0, "highest_NQR_line_MHz": 3.16}, "Co2": {"Vzz_1e21_V_per_m2": 5.72, "asymmetry": 0.99, "isotope": "59Co", "quadrupole_coupling_size_MHz": 58.0, "highest_NQR_line_MHz": 11.1}, "Te": {"Vzz_1e21_V_per_m2": -16.6, "asymmetry": 0.83}, "Se": {"Vzz_1e21_V_per_m2": -12.7, "asymmetry": 0.83}, "Br1": {"Vzz_1e21_V_per_m2": -19.5, "asymmetry": 0.09, "Vzz_axis": "along b", "isotope": "79Br", "quadrupole_coupling_size_MHz": 146, "highest_NQR_line_MHz": 72.9}, "Br2": {"Vzz_1e21_V_per_m2": -26.5, "asymmetry": 0.23, "Vzz_axis": "along b", "isotope": "79Br", "quadrupole_coupling_size_MHz": 198, "highest_NQR_line_MHz": 99.7}}}, "structure": {"cell": {"a": 3.538, "b": 4.961, "c": 7.537}, "sites": [["Co", "1a", 0, 0, 0], ["Co", "1d", 0.5, 0.5, 0.2893], ["Te", "1b", 0, 0.5, 0.0629], ["Se", "1c", 0.5, 0, 0.2129], ["Br", "1b", 0, 0.5, 0.5076], ["Br", "1c", 0.5, 0, 0.7836]], "relaxed_in": "r²SCAN+rVV10", "starting_structure": "a calculated one, made by putting other elements into a structure from the Materials Project or the Crystallography Open Database and relaxing it with the learned potential PET-OMat"}, "ground_state": {"method": "r²SCAN+rVV10", "program": "dft", "energy_above_hull_meV_per_atom": 139, "magnetic_order": "antiferromagnetic"}, "notes_on_the_results": {"notes": ["By Löwdin's projections, Br1's p orbital along the axis of Vzz holds 1.92 electrons, and the two across it 1.74 each on average; Br2's p orbital along the axis of Vzz holds 1.92 electrons, and the two across it 1.70 each on average. These counts move charge from anions to cations, so they compare only between sites with like neighbours, and to about 0.03 electron. In our tests such counts followed large changes of a gradient, but not always those of about 10%.", "At Co1, Co2, Te and Se, a coarser mesh of k-points may change the gradient by up to a quarter, or by 0.04 × 10²¹ V/m² where it is small.", "Where the asymmetry is near 1, Vzz's sign and axis say little."]}, "run_times": {"this_property": ["r²SCAN+rVV10 single point with electric field gradients, 2 runs (24 atoms, spin-polarised): 3.7 min (180 k-points) and 5.8 min (350 k-points) on 16 vCPUs (Intel Xeon).", "r²SCAN+rVV10 single point (24 atoms, 180 k-points, spin-polarised): 3.6 min on 16 vCPUs (Intel Xeon).", "Together these used 3.5 vCPU-hours."]}}